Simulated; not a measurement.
{"material": "amorphous Ti₀.₆Si₀.₄O₂ on Si", "family": "amorphous insulators on silicon, germanium and other cubic channels", "design": {"channel": "Si", "host": "Ti", "guest": "Si", "share": 0.4, "nitrogen": 0}, "what": "one periodic stack of amorphous Ti₀.₆Si₀.₄O₂ and Si(001), with two interfaces", "formula": "Ti24O96Si104", "method": "A stack is periodic, with two abrupt interfaces on Si(001), and has no native oxide, interlayer, hydrogen or fixed charge. The insulator has just enough extra anions to take the electrons of the faces' cut bonds. The insulator was melted and quenched between the faces by the learned potential PET-MAD, with every mass set to 25 u, under restraints that keep the channel whole, its back bonds free of anions, the anions apart and the film unpolarised. Then r²SCAN relaxed it for up to about eight steps at one k-point, with the channel's inner planes held, and lined up the two sides by the potentials at their atoms. The insulator's edges are medians over 6 cells of the glass alone, which PET-MAD quenched and r²SCAN relaxed. They are from PBE0 with 1/ε∞ of exact exchange, in one snapshot of PET-MAD's zero-point and 300 K vibrations. The channel's edges are HSE06's at r²SCAN's lattice, with the valence edge raised as spin–orbit coupling raises r²SCAN's. The code is our DFT code, but for the channel's lattice and spin–orbit shift and the glass's ε∞, which are VASP's.", "check_against_measurements": {"summary": "This method failed its check, against internal photoemission from one group on 12 channels and photoemission from seven groups on silicon. Between channels, a change in the insulator's conduction edge over the channel's valence edge was 0.68 eV off (root mean square), where 0.5 was allowed and predicting no change gives 0.70. A change of insulator was 0.69 eV off for electrons, against 0.64, and 0.87 for holes, against 0.92. Without silica, both were about twice as far off as predicting no change. Against internal photoemission, the conduction edges of insulators other than silica lay 0.5 eV too low on silicon, on average, and 0.5 eV too high on germanium. Barriers for holes were 0.7 eV too high on average, and Al₂O₃'s and HfO₂'s on silicon 0.9 to 2.3 eV too high. Nine of the alloy channels weren't compared, SiGe among them. The channel's gap, which the barrier for electrons subtracts, is unchecked, as are the density, the permittivity and the bonds.", "properties": {}}, "caveats": ["The potential feels no long-range field, and it sets where the ions near the interface end up, and so the interface's dipole. Melting eight pairs again in r²SCAN moved their mean barriers by up to 0.7 eV, and the standard errors leave that out.", "A stack has a gap if r²SCAN gives it over 0.3 eV at its one k-point. The others are averaged in, and the mean is unsound if they are the majority.", "By our own rule, a cell is partly crystallised if its cations' strongest Bragg peak is over half a perfect crystal's. Glassy ones have 0.15 to 0.4 of it, and some lie between.", "The hybrid's gaps of these glasses can miss those of real films by about 2 eV either way. Silica's is 9.9 eV against a measured 8.9 (Afanas'ev and Stesmans, 2000)."], "against_photoemission": "This very pair wasn't compared. In the check's TiO₂ on Si, the barrier for holes is 1.13 eV above one group's measured value. This design may miss by another amount.", "this_stack": {"electron_barrier_ev": 1.059, "hole_barrier_ev": 3.943, "r2scan_gap_at_one_k_point_ev": 0.585}, "mean_of_all_stacks": {"electron_barrier_ev": 0.97, "hole_barrier_ev": 4.032, "percent_with_a_gap": 70.0}, "partly_crystallised": false, "strongest_bragg_peak_of_the_cations": 0.233, "mean_atom_of_the_channel_faces": {"bonds_to_insulator_anions": 1.938, "bonds_to_insulator_cations": 0.0, "bonds_along_the_face": 0.0, "share_with_under_four_bonds": 0.062}, "largest_force_left_ev_angstrom": 0.057, "quench_ps": 13.8, "structure_from_learned_potential": {"lattice_angstrom": [[10.88, 0.0, 0.0], [0.0, 10.88, 0.0], [0.0, 0.0, 31.037]], "sites_fractional": [["Si", 0.0165, 0.0302, 0.4389], ["Si", 0.2252, 0.2375, 0.4382], ["Si", 0.9694, 0.4894, 0.434], ["Si", 0.2557, 0.7828, 0.44], ["Si", 0.4703, 0.9828, 0.4423], ["Si", 0.7744, 0.2873, 0.4238], ["Si", 0.5131, 0.5361, 0.4408], ["Si", 0.7309, 0.7356, 0.4423], ["Si", 0.1207, 0.3801, 0.3945], ["Si", 0.3708, 0.1267, 0.3966], ["Si", 0.1177, 0.8836, 0.3946], ["Si", 0.3674, 0.6356, 0.3969], ["Si", 0.6089, 0.3863, 0.3948], ["Si", 0.8731, 0.124, 0.3926], ["Si", 0.618, 0.8757, 0.3983], ["Si", 0.8626, 0.6315, 0.3927], ["Si", 0.0009, 0.2523, 0.3497], ["Si", 0.2493, 0.0021, 0.3508], ["Si", 0.9983, 0.7507, 0.3513], ["Si", 0.2504, 0.5029, 0.3519], ["Si", 0.4967, 0.2478, 0.3517], ["Si", 0.7434, 0.9962, 0.352], ["Si", 0.4985, 0.7523, 0.3515], ["Si", 0.7478, 0.4995, 0.3496], ["Si", 0.125, 0.125, 0.3067], ["Si", 0.375, 0.375, 0.3067], ["Si", 0.125, 0.625, 0.3067], ["Si", 0.375, 0.875, 0.3067], ["Si", 0.625, 0.125, 0.3067], ["Si", 0.875, 0.375, 0.3067], ["Si", 0.625, 0.625, 0.3067], ["Si", 0.875, 0.875, 0.3067], ["Si", 0.0, 0.0, 0.2629], ["Si", 0.25, 0.25, 0.2629], ["Si", 0.0, 0.5, 0.2629], ["Si", 0.25, 0.75, 0.2629], ["Si", 0.5, 0.0, 0.2629], ["Si", 0.75, 0.25, 0.2629], ["Si", 0.5, 0.5, 0.2629], ["Si", 0.75, 0.75, 0.2629], ["Si", 0.125, 0.375, 0.2191], ["Si", 0.375, 0.125, 0.2191], ["Si", 0.125, 0.875, 0.2191], ["Si", 0.375, 0.625, 0.2191], ["Si", 0.625, 0.375, 0.2191], ["Si", 0.875, 0.125, 0.2191], ["Si", 0.625, 0.875, 0.2191], ["Si", 0.875, 0.625, 0.2191], ["Si", 0.0, 0.25, 0.1753], ["Si", 0.25, 0.0, 0.1753], ["Si", 0.0, 0.75, 0.1753], ["Si", 0.25, 0.5, 0.1753], ["Si", 0.5, 0.25, 0.1753], ["Si", 0.75, 0.0, 0.1753], ["Si", 0.5, 0.75, 0.1753], ["Si", 0.75, 0.5, 0.1753], ["Si", 0.125, 0.125, 0.1315], ["Si", 0.375, 0.375, 0.1315], ["Si", 0.125, 0.625, 0.1315], ["Si", 0.375, 0.875, 0.1315], ["Si", 0.625, 0.125, 0.1315], ["Si", 0.875, 0.375, 0.1315], ["Si", 0.625, 0.625, 0.1315], ["Si", 0.875, 0.875, 0.1315], ["Si", 0.0031, 0.0003, 0.0865], ["Si", 0.254, 0.2461, 0.0853], ["Si", 0.0094, 0.494, 0.088], ["Si", 0.2534, 0.7432, 0.0878], ["Si", 0.5045, 0.9947, 0.0887], ["Si", 0.749, 0.249, 0.0865], ["Si", 0.5042, 0.4974, 0.0874], ["Si", 0.7546, 0.7418, 0.0872], ["Si", 0.1278, 0.3711, 0.0405], ["Si", 0.3856, 0.1166, 0.0434], ["Si", 0.134, 0.8709, 0.0445], ["Si", 0.3766, 0.6144, 0.0436], ["Si", 0.6272, 0.3774, 0.0416], ["Si", 0.8707, 0.1206, 0.0423], ["Si", 0.6224, 0.864, 0.0451], ["Si", 0.8899, 0.6185, 0.0445], ["Si", 0.9763, 0.2656, 0.9996], ["Si", 0.2784, 0.9704, 0.0008], ["Si", 0.9909, 0.7679, 0.001], ["Si", 0.2523, 0.4998, 0.9951], ["Si", 0.5258, 0.2262, 0.9997], ["Si", 0.7688, 0.9627, 0.0024], ["Si", 0.4763, 0.7613, 0.0011], ["Si", 0.783, 0.4798, 0.0014], ["O", 0.192, 0.6165, 0.7071], ["O", 0.1233, 0.1317, 0.448], ["O", 0.4726, 0.8473, 0.7686], ["O", 0.0169, 0.7492, 0.949], ["O", 0.9907, 0.0635, 0.6311], ["O", 0.0185, 0.687, 0.5478], ["Si", 0.9351, 0.0748, 0.7534], ["O", 0.7614, 0.6744, 0.7921], ["O", 0.0409, 0.2021, 0.9577], ["O", 0.4071, 0.3272, 0.8768], ["O", 0.5792, 0.4984, 0.9045], ["Ti", 0.6725, 0.0943, 0.9232], ["O", 0.5223, 0.0491, 0.4855], ["O", 0.2851, 0.6922, 0.7871], ["O", 0.2076, 0.5413, 0.526], ["O", 0.5404, 0.9828, 0.5785], ["O", 0.4185, 0.2292, 0.6287], ["O", 0.1826, 0.6793, 0.8874], ["O", 0.3353, 0.933, 0.6232], ["Ti", 0.8135, 0.7889, 0.679], ["O", 0.9536, 0.3002, 0.6145], ["Ti", 0.3616, 0.6803, 0.7343], ["O", 0.5492, 0.0007, 0.8984], ["O", 0.3156, 0.0242, 0.7495], ["O", 0.4993, 0.7637, 0.6136], ["O", 0.9297, 0.2435, 0.8167], ["O", 0.6693, 0.1757, 0.6753], ["O", 0.7017, 0.3426, 0.8201], ["O", 0.7385, 0.5666, 0.9612], ["O", 0.8212, 0.1031, 0.8961], ["Si", 0.3451, 0.3109, 0.925], ["O", 0.8205, 0.3687, 0.6816], ["Ti", 0.2646, 0.2422, 0.6481], ["O", 0.5394, 0.9607, 0.6652], ["Ti", 0.2193, 0.1536, 0.7403], ["Si", 0.1086, 0.6436, 0.9304], ["O", 0.9485, 0.7167, 0.7071], ["Si", 0.8972, 0.4158, 0.64], ["O", 0.1691, 0.2019, 0.601], ["O", 0.1607, 0.8824, 0.832], ["Ti", 0.2224, 0.4483, 0.7134], ["Si", 0.0231, 0.1776, 0.5989], ["O", 0.5409, 0.6336, 0.7469], ["O", 0.7053, 0.1106, 0.8229], ["Ti", 0.0146, 0.9496, 0.8476], ["O", 0.9739, 0.9858, 0.7126], ["Ti", 0.5988, 0.084, 0.5376], ["O", 0.422, 0.588, 0.6745], ["Ti", 0.5121, 0.3396, 0.5989], ["O", 0.6514, 0.8455, 0.8275], ["Ti", 0.4079, 0.621, 0.622], ["O", 0.1235, 0.8722, 0.6621], ["Si", 0.9017, 0.0195, 0.5316], ["O", 0.7111, 0.6728, 0.6589], ["O", 0.301, 0.2706, 0.7139], ["O", 0.3637, 0.8802, 0.4549], ["Ti", 0.3227, 0.4245, 0.5171], ["O", 0.9609, 0.9942, 0.4846], ["O", 0.2385, 0.2164, 0.909], ["O", 0.4858, 0.2757, 0.7992], ["O", 0.0709, 0.0585, 0.8886], ["O", 0.3787, 0.8666, 0.9842], ["O", 0.6441, 0.1571, 0.9799], ["Ti", 0.665, 0.1955, 0.7804], ["O", 0.0634, 0.436, 0.8415], ["Si", 0.629, 0.6141, 0.9308], ["O", 0.4497, 0.4825, 0.4838], ["Ti", 0.5771, 0.3852, 0.8604], ["Si", 0.9113, 0.759, 0.5747], ["O", 0.8054, 0.7925, 0.4794], ["O", 0.6025, 0.3865, 0.6471], ["O", 0.7275, 0.9552, 0.953], ["Ti", 0.3728, 0.2045, 0.8313], ["O", 0.2251, 0.4017, 0.6553], ["O", 0.5264, 0.6908, 0.9577], ["Ti", 0.7938, 0.7172, 0.8477], ["O", 0.883, 0.8675, 0.0036], ["O", 0.2256, 0.2264, 0.803], ["O", 0.8809, 0.3548, 0.8918], ["O", 0.3343, 0.8086, 0.6974], ["Si", 0.6788, 0.3215, 0.6851], ["O", 0.6716, 0.7205, 0.8959], ["Si", 0.1348, 0.1223, 0.929], ["O", 0.8697, 0.379, 0.4479], ["Ti", 0.5202, 0.4676, 0.7656], ["O", 0.7131, 0.8508, 0.7276], ["O", 0.7587, 0.0597, 0.5269], ["O", 0.9486, 0.9965, 0.7971], ["O", 0.9414, 0.7456, 0.6266], ["O", 0.9757, 0.1361, 0.5518], ["O", 0.361, 0.4864, 0.7479], ["Si", 0.1016, 0.6341, 0.5095], ["O", 0.5246, 0.5077, 0.8202], ["Si", 0.0619, 0.0075, 0.6715], ["O", 0.8758, 0.3704, 0.985], ["O", 0.3677, 0.3942, 0.5704], ["Si", 0.4851, 0.9124, 0.6201], ["O", 0.246, 0.7018, 0.6254], ["O", 0.5826, 0.2409, 0.5579], ["O", 0.21, 0.0248, 0.9582], ["Ti", 0.6357, 0.7675, 0.7704], ["O", 0.9116, 0.827, 0.8607], ["O", 0.0485, 0.1737, 0.7515], ["Ti", 0.8046, 0.2346, 0.8601], ["O", 0.2967, 0.4304, 0.9502], ["O", 0.5383, 0.5341, 0.5905], ["O", 0.6265, 0.3545, 0.7335], ["Si", 0.2648, 0.8308, 0.6519], ["Si", 0.9631, 0.4704, 0.8791], ["O", 0.1006, 0.404, 0.7495], ["O", 0.4424, 0.2505, 0.9568], ["O", 0.7716, 0.7067, 0.5693], ["Ti", 0.6923, 0.6035, 0.606], ["Ti", 0.5572, 0.8514, 0.8755], ["O", 0.9189, 0.9014, 0.5615], ["O", 0.798, 0.1263, 0.7436], ["O", 0.0026, 0.5119, 0.6558], ["O", 0.0365, 0.5166, 0.9215], ["O", 0.6418, 0.2516, 0.8924], ["Ti", 0.2596, 0.7532, 0.841], ["O", 0.1761, 0.7383, 0.4818], ["O", 0.6244, 0.6288, 0.4527], ["O", 0.0162, 0.553, 0.4777], ["O", 0.1887, 0.6214, 0.9741], ["O", 0.8074, 0.4844, 0.6058], ["Ti", 0.0673, 0.3179, 0.7997], ["Ti", 0.0545, 0.6648, 0.6688], ["O", 0.1753, 0.1024, 0.6817], ["O", 0.8717, 0.5795, 0.8636], ["O", 0.4086, 0.7927, 0.8642], ["O", 0.4218, 0.0464, 0.8215], ["Ti", 0.6713, 0.0188, 0.6941], ["Si", 0.4465, 0.9928, 0.7722], ["O", 0.7802, 0.9413, 0.6581], ["O", 0.2699, 0.2957, 0.4834], ["O", 0.5619, 0.0682, 0.7504]]}, "structure_after_r2scan": {"lattice_angstrom": [[10.88, 0.0, 0.0], [0.0, 10.88, 0.0], [0.0, 0.0, 31.037]], "sites_fractional": [["Si", 0.0187, 0.0358, 0.4382], ["Si", 0.2244, 0.2416, 0.4396], ["Si", 0.9712, 0.4919, 0.4335], ["Si", 0.2579, 0.7882, 0.4386], ["Si", 0.4698, 0.9859, 0.4404], ["Si", 0.7785, 0.2946, 0.422], ["Si", 0.5145, 0.5411, 0.4411], ["Si", 0.7319, 0.7379, 0.443], ["Si", 0.1221, 0.3825, 0.395], ["Si", 0.3689, 0.1314, 0.397], ["Si", 0.1175, 0.8873, 0.3943], ["Si", 0.3685, 0.6383, 0.397], ["Si", 0.6071, 0.3885, 0.3955], ["Si", 0.8741, 0.1272, 0.392], ["Si", 0.6196, 0.8777, 0.3991], ["Si", 0.8629, 0.6342, 0.3934], ["Si", 0.0033, 0.2548, 0.3495], ["Si", 0.2501, 0.0041, 0.3505], ["Si", 0.9989, 0.7514, 0.3511], ["Si", 0.2522, 0.5042, 0.3518], ["Si", 0.4971, 0.249, 0.3516], ["Si", 0.7442, 0.9968, 0.3518], ["Si", 0.5005, 0.7544, 0.3516], ["Si", 0.75, 0.5008, 0.35], ["Si", 0.125, 0.125, 0.3067], ["Si", 0.375, 0.375, 0.3067], ["Si", 0.125, 0.625, 0.3067], ["Si", 0.375, 0.875, 0.3067], ["Si", 0.625, 0.125, 0.3067], ["Si", 0.875, 0.375, 0.3067], ["Si", 0.625, 0.625, 0.3067], ["Si", 0.875, 0.875, 0.3067], ["Si", 0.0, 0.0, 0.2629], ["Si", 0.25, 0.25, 0.2629], ["Si", 0.0, 0.5, 0.2629], ["Si", 0.25, 0.75, 0.2629], ["Si", 0.5, 0.0, 0.2629], ["Si", 0.75, 0.25, 0.2629], ["Si", 0.5, 0.5, 0.2629], ["Si", 0.75, 0.75, 0.2629], ["Si", 0.125, 0.375, 0.2191], ["Si", 0.375, 0.125, 0.2191], ["Si", 0.125, 0.875, 0.2191], ["Si", 0.375, 0.625, 0.2191], ["Si", 0.625, 0.375, 0.2191], ["Si", 0.875, 0.125, 0.2191], ["Si", 0.625, 0.875, 0.2191], ["Si", 0.875, 0.625, 0.2191], ["Si", 0.0, 0.25, 0.1753], ["Si", 0.25, 0.0, 0.1753], ["Si", 0.0, 0.75, 0.1753], ["Si", 0.25, 0.5, 0.1753], ["Si", 0.5, 0.25, 0.1753], ["Si", 0.75, 0.0, 0.1753], ["Si", 0.5, 0.75, 0.1753], ["Si", 0.75, 0.5, 0.1753], ["Si", 0.125, 0.125, 0.1315], ["Si", 0.375, 0.375, 0.1315], ["Si", 0.125, 0.625, 0.1315], ["Si", 0.375, 0.875, 0.1315], ["Si", 0.625, 0.125, 0.1315], ["Si", 0.875, 0.375, 0.1315], ["Si", 0.625, 0.625, 0.1315], ["Si", 0.875, 0.875, 0.1315], ["Si", 0.0033, 0.9998, 0.0866], ["Si", 0.2546, 0.2461, 0.0852], ["Si", 0.0092, 0.4945, 0.0877], ["Si", 0.2538, 0.7427, 0.0877], ["Si", 0.504, 0.9946, 0.0886], ["Si", 0.748, 0.2498, 0.0867], ["Si", 0.5043, 0.4976, 0.0875], ["Si", 0.7537, 0.7427, 0.0874], ["Si", 0.1292, 0.3712, 0.0399], ["Si", 0.3852, 0.1164, 0.0429], ["Si", 0.1341, 0.8701, 0.0444], ["Si", 0.3785, 0.6151, 0.0432], ["Si", 0.6257, 0.3781, 0.0411], ["Si", 0.8702, 0.1218, 0.0431], ["Si", 0.6223, 0.8643, 0.0447], ["Si", 0.8875, 0.6192, 0.0445], ["Si", 0.9752, 0.2656, 0.0006], ["Si", 0.2786, 0.9695, 0.0008], ["Si", 0.989, 0.7683, 0.0017], ["Si", 0.2547, 0.5, 0.995], ["Si", 0.5256, 0.2265, 0.9991], ["Si", 0.7691, 0.9653, 0.0034], ["Si", 0.4779, 0.7612, 0.0004], ["Si", 0.7822, 0.48, 0.0014], ["O", 0.1959, 0.6168, 0.705], ["O", 0.1239, 0.1356, 0.4515], ["O", 0.4738, 0.8481, 0.7683], ["O", 0.0139, 0.7472, 0.9496], ["O", 0.0009, 0.0547, 0.6286], ["O", 0.0222, 0.6934, 0.5462], ["Si", 0.9401, 0.0773, 0.7513], ["O", 0.7583, 0.6719, 0.789], ["O", 0.0342, 0.197, 0.9586], ["O", 0.4063, 0.3249, 0.8759], ["O", 0.5798, 0.5021, 0.9009], ["Ti", 0.675, 0.0954, 0.9229], ["O", 0.5219, 0.055, 0.4837], ["O", 0.2822, 0.6946, 0.7876], ["O", 0.2124, 0.551, 0.5251], ["O", 0.5385, 0.981, 0.5751], ["O", 0.4222, 0.2403, 0.6281], ["O", 0.1811, 0.6848, 0.8876], ["O", 0.3352, 0.93, 0.6216], ["Ti", 0.8162, 0.7855, 0.6759], ["O", 0.9696, 0.2932, 0.6152], ["Ti", 0.3545, 0.6778, 0.7355], ["O", 0.5559, 0.0003, 0.8958], ["O", 0.3174, 0.0242, 0.7476], ["O", 0.489, 0.7555, 0.6081], ["O", 0.9314, 0.2468, 0.8144], ["O", 0.671, 0.1741, 0.6733], ["O", 0.7034, 0.3429, 0.8179], ["O", 0.7379, 0.5628, 0.9599], ["O", 0.8205, 0.1051, 0.8943], ["Si", 0.3451, 0.3093, 0.9246], ["O", 0.8295, 0.3639, 0.6793], ["Ti", 0.2665, 0.2362, 0.6454], ["O", 0.5442, 0.9516, 0.6599], ["Ti", 0.2232, 0.1562, 0.738], ["Si", 0.1067, 0.644, 0.9304], ["O", 0.9519, 0.7186, 0.7043], ["Si", 0.9079, 0.4105, 0.6377], ["O", 0.1787, 0.1906, 0.5972], ["O", 0.1664, 0.8889, 0.8321], ["Ti", 0.2219, 0.447, 0.7092], ["Si", 0.0314, 0.1699, 0.5965], ["O", 0.5367, 0.6359, 0.7423], ["O", 0.7066, 0.1112, 0.8201], ["Ti", 0.0171, 0.9513, 0.8464], ["O", 0.9801, 0.9866, 0.7113], ["Ti", 0.595, 0.0879, 0.5353], ["O", 0.4143, 0.5493, 0.6592], ["Ti", 0.5151, 0.3498, 0.5969], ["O", 0.6533, 0.8428, 0.8251], ["Ti", 0.399, 0.6031, 0.6098], ["O", 0.1319, 0.8672, 0.6636], ["Si", 0.8981, 0.021, 0.5293], ["O", 0.715, 0.6686, 0.6568], ["O", 0.3075, 0.2725, 0.7126], ["O", 0.3653, 0.8836, 0.4554], ["Ti", 0.324, 0.432, 0.5178], ["O", 0.9577, 0.9937, 0.4828], ["O", 0.2316, 0.2212, 0.9108], ["O", 0.4881, 0.2759, 0.7965], ["O", 0.0686, 0.0569, 0.8891], ["O", 0.3795, 0.8666, 0.9837], ["O", 0.6476, 0.1641, 0.9788], ["Ti", 0.6682, 0.1945, 0.7769], ["O", 0.0676, 0.4352, 0.8401], ["Si", 0.631, 0.6146, 0.9291], ["O", 0.4497, 0.4874, 0.4848], ["Ti", 0.578, 0.3847, 0.858], ["Si", 0.9114, 0.7613, 0.5719], ["O", 0.8067, 0.7914, 0.481], ["O", 0.6173, 0.3891, 0.643], ["O", 0.7275, 0.9594, 0.9534], ["Ti", 0.3758, 0.2068, 0.8288], ["O", 0.2062, 0.3871, 0.6539], ["O", 0.5294, 0.6925, 0.9564], ["Ti", 0.7953, 0.7156, 0.8444], ["O", 0.8851, 0.8722, 0.0029], ["O", 0.228, 0.2282, 0.801], ["O", 0.8818, 0.3544, 0.8896], ["O", 0.3459, 0.797, 0.694], ["Si", 0.6865, 0.3201, 0.6819], ["O", 0.6772, 0.7203, 0.8942], ["Si", 0.1318, 0.1221, 0.9298], ["O", 0.871, 0.3823, 0.4486], ["Ti", 0.5225, 0.4694, 0.7608], ["O", 0.7133, 0.8506, 0.7248], ["O", 0.7566, 0.0682, 0.5259], ["O", 0.9552, 0.0019, 0.7957], ["O", 0.9444, 0.7486, 0.6242], ["O", 0.9764, 0.1343, 0.5502], ["O", 0.3616, 0.4912, 0.744], ["Si", 0.1037, 0.6404, 0.5074], ["O", 0.5249, 0.5059, 0.8154], ["Si", 0.069, 0.0027, 0.6701], ["O", 0.876, 0.3711, 0.9852], ["O", 0.3652, 0.4276, 0.5752], ["Si", 0.4833, 0.9031, 0.6151], ["O", 0.2395, 0.6971, 0.623], ["O", 0.5691, 0.2467, 0.5547], ["O", 0.2093, 0.0244, 0.9582], ["Ti", 0.6345, 0.7672, 0.767], ["O", 0.9137, 0.826, 0.857], ["O", 0.0519, 0.1779, 0.7489], ["Ti", 0.8055, 0.2356, 0.8574], ["O", 0.3053, 0.431, 0.9506], ["O", 0.5566, 0.5315, 0.5834], ["O", 0.6319, 0.3552, 0.7301], ["Si", 0.2708, 0.8223, 0.6495], ["Si", 0.9653, 0.4698, 0.877], ["O", 0.1042, 0.408, 0.7476], ["O", 0.4419, 0.2432, 0.9553], ["O", 0.7751, 0.7018, 0.5678], ["Ti", 0.7027, 0.5926, 0.6037], ["Ti", 0.5622, 0.8509, 0.8737], ["O", 0.9106, 0.9046, 0.5604], ["O", 0.8027, 0.1273, 0.7419], ["O", 0.0066, 0.5133, 0.6542], ["O", 0.0363, 0.5172, 0.9197], ["O", 0.641, 0.2534, 0.8897], ["Ti", 0.2602, 0.7573, 0.842], ["O", 0.1767, 0.7448, 0.4803], ["O", 0.6252, 0.6319, 0.4548], ["O", 0.0202, 0.5537, 0.4774], ["O", 0.1897, 0.6199, 0.9731], ["O", 0.8218, 0.4763, 0.6022], ["Ti", 0.07, 0.3202, 0.7972], ["Ti", 0.0583, 0.667, 0.6652], ["O", 0.1802, 0.1006, 0.68], ["O", 0.8744, 0.5781, 0.8601], ["O", 0.4109, 0.7944, 0.8636], ["O", 0.4245, 0.0487, 0.8195], ["Ti", 0.6706, 0.014, 0.6898], ["Si", 0.4484, 0.9938, 0.7703], ["O", 0.7866, 0.9412, 0.6562], ["O", 0.2697, 0.302, 0.4854], ["O", 0.5633, 0.0677, 0.7478]]}, "definitions": "The barrier for holes is the channel's valence edge less the insulator's, and that for electrons is the insulator's conduction edge less the channel's. By our own rule, the glass's valence edge passes over one filled level for every 20 anions, which in oxides usually puts it 0.2 to 0.7 eV under the highest, and with nitrogen can put it further. Its conduction edge passes over up to as many empty levels that are spread over fewer than ten atoms.", "run_times": ["r²SCAN and HSE06 on the channel's crystal in our DFT code (8 atoms): 26 s on 16 vCPUs (Intel Xeon).", "melt, quench and vibrations of the glass with PET-MAD, 6 runs (105 atoms): 3,016 to 3,149 s each on 4 vCPUs (AMD EPYC).", "r²SCAN relaxation of the glass in our DFT code, 6 runs (105 atoms): 225 to 812 s each on 16 vCPUs (AMD EPYC, Intel Xeon).", "levels of the glass in our DFT code, once with HSE06 and twice with dielectric-dependent PBE0, 6 runs (105 atoms): 251 to 456 s each on 16 vCPUs (AMD EPYC, Intel Xeon).", "melt and quench of the insulator on the channel with PET-MAD, 10 runs (224 atoms): 830 to 1,392 s each on 16 vCPUs (AMD EPYC, Intel Xeon).", "r²SCAN relaxation of the stack in our DFT code, 10 runs (224 atoms): 126 to 405 s each on 16 vCPUs (Intel Xeon)."]}